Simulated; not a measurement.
{"formula": "Y4Ti3SnO14", "space_group": "R-3m", "property": "quasiparticle band gap", "method": {"name": "G₀W₀ from r²SCAN with the DFT code's correction for the incomplete basis, without phonons or spin–orbit coupling, but for the values that name the coupling", "program": "The DFT code, with the basis correction from", "known_error": "In our tests on 28 compounds of Ti, V or Cr, G₀W₀ from r²SCAN with the basis correction and the self-energy's diagonal alone missed 9 measured band gaps by 0.3 eV on average (by 6% in the median) and by 0.9 at worst, and was too wide in 7 and too narrow in 2. It lay from 0.27 eV below to 2.61 eV above the 19 measured optical gaps, which excitons can lower, and differed from them by 32% in the median. Spin–orbit coupling was included in 24 of those tests."}, "notes": ["For the gap with spin–orbit coupling, each band edge is moved as the coupling moves it in r²SCAN.", "Excitons absorb light below this gap: by some tens of meV in a covalent semiconductor, by up to several tenths of an eV in an oxide, and by 1 to 4 eV where molecular ions or separate groups, such as NO₂⁻ or VO₄³⁻, hold them.", "Coordinates of k are in the reciprocal axes of the conventional cell."], "structure": {"cell": {"a": 7.197, "c": 17.6}, "sites": [["Y", "3a", 0, 0, 0], ["Y", "9d", 0.5, 0, 0.5], ["Ti", "9e", 0.5, 0, 0], ["Sn", "3b", 0, 0, 0.5], ["O", "6c", 0, 0, 0.1241], ["O", "18h", 0.1353, 0.8647, 0.69], ["O", "18h", 0.1437, 0.8563, 0.4439]], "relaxed_in": "r²SCAN", "starting_structure": "a calculated one from the Materials Project"}, "values": {"band_gap_eV": 4.92, "gap_type": "indirect, but nearly direct", "valence_top_at": "zone-boundary point k = (0, 0.5, 1)", "conduction_bottom_at": "Γ", "least_direct_gap_eV": 4.95, "least_direct_gap_at": "Γ", "numerical_error_eV": 0.25, "quasiparticle_weight_at_valence_top": 0.75, "quasiparticle_weight_at_conduction_bottom": 0.74, "gap_between_the_same_states_in_r²SCAN_eV": 3.51, "gap_between_the_same_states_with_bare_exchange_eV": 16.1, "band_gap_with_spin_orbit_eV": 4.92, "gap_type_with_spin_orbit": "direct, or nearly so", "valence_top_with_spin_orbit_at": "Γ", "least_direct_gap_with_spin_orbit_eV": 4.92}, "ground_state": {"method": "r²SCAN", "program": "dft", "energy_above_hull_meV_per_atom": 10, "band_gap_eV": 3.51, "band_gap_with_spin_orbit_eV": 3.5, "magnetic_order": "none"}, "notes_on_the_results": {"notes": ["Other k-points, in another valley or along a flat band, lie so near an edge in energy that whether the gap is direct is too close to tell. Taken at face value, the valence band is 0.02 eV lower at Γ than at the zone-boundary point k = (0, 0.5, 1), and the conduction band is 0.03 eV higher at the zone-boundary point k = (0, 0, 1.5) than at Γ.", "On 16 k-points, with the screening and the empty bands cut off at 100 eV, G₀W₀'s gap is an unconverged 4.94 eV between the final edge states. Extrapolating the mesh, from 8 and 16 points, changes that by +0.01 eV. The DFT code's own correction for the incomplete basis, taken from two further runs on that finer mesh, one without it and one with it and with the program's own choice of bands and screening cutoff, changes it by −0.03 eV. The numerical error is about ±0.25 eV, mostly from the basis. The basis's share of that error isn't measured for this crystal, but is taken as 40% of the correction, and at least 0.25 eV.", "The compact d levels of Ti converge very slowly with the basis in GW, so where they form a band edge, the gap rests on the DFT code's correction for that basis, and may be off by a few tenths of an eV. Its accuracy isn't established for Ti, where the error may be larger.", "Spin–orbit coupling changes r²SCAN's gap by under 0.02 eV.", "As is usual, this G₀W₀ takes only the self-energy's diagonal, and linearises the quasiparticle equation. The weights Z are from the runs without the basis correction.", "The DFT code gives the quasiparticle levels and their correction for the basis, and our own scripts extrapolate them in k-points and interpolate them onto a denser mesh of k-points."]}, "run_times": {"this_property": ["G₀W₀@r²SCAN quasiparticle energies with their ground state, 2 runs (22 atoms, 687 bands, 100 eV screening cutoff): 19 s (2×2×2 k-mesh) and 24 s (16 k-points) on 4 vCPUs (AMD EPYC).", "r²SCAN single point with band energies (22 atoms, 50 k-points, bands at 2 k-points): 22 s on 4 vCPUs (AMD EPYC 7R43).", "G₀W₀@r²SCAN quasiparticle energies without the basis correction, with their ground state (22 atoms, 16 k-points, 687 bands, 100 eV screening cutoff): 2.2 min on 4 vCPUs (Intel Xeon).", "G₀W₀@r²SCAN quasiparticle energies with the basis correction, with their ground state (22 atoms, 16 k-points, 503 bands, 101 eV screening cutoff): 2.2 min on 4 vCPUs (Intel Xeon).", "r²SCAN+SOC single point with band energies (22 atoms, 50 k-points, with a search for the band edges over many further k-points): 28 s on 16 vCPUs (Intel Xeon).", "Together these used 29 vCPU-minutes."]}}